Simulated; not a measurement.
{"material": "amorphous P₀.₆Al₀.₄O₂.₁ on GaN", "family": "amorphous insulators on GaN and silicon carbide", "design": {"channel": "GaN", "host": "P", "guest": "Al", "share": 0.4, "nitrogen": 0}, "what": "one periodic stack of amorphous P₀.₆Al₀.₄O₂.₁ and GaN(0001), with two interfaces", "formula": "Al16Ga120H18N120O93P24", "method": "Quenched from the melt with the learned potential PET-MAD, and partly relaxed in r²SCAN with the channel's inner planes held. The barriers use this stack's line-up, HSE06 edges for the channel, and dielectric-dependent PBE0 edges for the vibrating glass. The channel is two mirrored halves, whose backs are capped with hydrogen and face each other across a gap.", "check_against_measurements": {"summary": "Barriers for holes were compared with 18 photoemission values from three groups, mostly of simple oxides on GaN. A change of insulator within one group's values was 0.63 eV off, against 1.03 eV for predicting no change, but among the metal oxides alone it was hardly better than predicting no change. Barriers for electrons failed the same check (1.6 eV off, no better than no change), and oxynitrides, the interface's own dipole and the other properties are unchecked.", "properties": {"barrier for holes": {"bar": "missed, with an error in a change of 0.63 eV, where 0.5 was allowed and predicting no change gives 1.03", "least_change_taken_as_resolved": "0.65 eV"}}, "failed": {"barrier for electrons": "an error in a change of 1.63 eV, against a bar of 0.50 and 1.60 for predicting no change"}}, "known_limit": "Against 12 measured cases on GaN and SiC, ten of this method's conduction edges were within about 0.8 eV, as often high as low. MgO's was about 3 eV too low, and that of an oxide of Al and Ti 1.5 eV too high. So a change in the barrier for electrons between insulators was no better than predicting none.", "caveats": ["By our own rule, a cell is partly crystallised if its cations' strongest Bragg peak is over half a perfect crystal's. Glassy ones have 0.15 to 0.4 of it, and some lie between.", "The hybrid's gaps of these glasses can miss those of real films by about 2 eV either way. Silica's is 9.9 eV against a measured 8.9 (Afanas'ev and Stesmans, 2000), and MgO's barriers on GaN are 2.3 eV for holes and 0.1 for electrons, against a measured 1.2 and 2.8 (Supardan and colleagues, 2019)."], "quench_ps": 14.1, "partly_crystallised": false, "strongest_bragg_peak_of_the_cations": 0.201, "barriers_ev": {"electrons": 3.052, "holes": 3.041}, "r2scan_gap_at_one_k_point_ev": 1.7, "largest_force_left_ev_angstrom": 0.126, "structure_from_learned_potential": {"lattice_angstrom": [[9.567, 5.524, 0.0], [-9.567, 5.524, 0.0], [0.0, 0.0, 48.655]], "sites_fractional": [["Ga", 0.9943, 0.4973, 0.5767], ["Ga", 0.1664, 0.8359, 0.5768], ["Ga", 0.9916, 0.9991, 0.5775], ["Ga", 0.1631, 0.3308, 0.578], ["Ga", 0.3317, 0.6613, 0.5786], ["Ga", 0.3303, 0.1636, 0.5757], ["Ga", 0.499, 0.5045, 0.5768], ["Ga", 0.6647, 0.8339, 0.5746], ["Ga", 0.4941, 0.9968, 0.577], ["Ga", 0.6622, 0.3314, 0.5741], ["Ga", 0.8299, 0.6634, 0.5763], ["Ga", 0.8306, 0.166, 0.5741], ["N", 0.1646, 0.6652, 0.5655], ["N", 0.3309, 0.9986, 0.5618], ["N", 0.1619, 0.1634, 0.5644], ["N", 0.3284, 0.4953, 0.5634], ["N", 0.4936, 0.8298, 0.5638], ["N", 0.4956, 0.3349, 0.5638], ["N", 0.6678, 0.6681, 0.5628], ["N", 0.8312, 0.0001, 0.561], ["N", 0.6605, 0.1632, 0.5631], ["N", 0.8309, 0.4988, 0.5618], ["N", 0.9969, 0.8329, 0.5648], ["N", 0.9993, 0.3347, 0.5635], ["Ga", 0.167, 0.6666, 0.5243], ["Ga", 0.3333, 0.9998, 0.5228], ["Ga", 0.1656, 0.1662, 0.524], ["Ga", 0.3325, 0.4993, 0.5237], ["Ga", 0.4986, 0.8328, 0.5237], ["Ga", 0.499, 0.3339, 0.5234], ["Ga", 0.6671, 0.6668, 0.5231], ["Ga", 0.8336, 0.9998, 0.5223], ["Ga", 0.6653, 0.1655, 0.523], ["Ga", 0.8337, 0.5003, 0.5227], ["Ga", 0.9997, 0.8337, 0.524], ["Ga", 0.0007, 0.334, 0.5234], ["N", 0.0, 0.5, 0.5101], ["N", 0.1667, 0.8333, 0.5101], ["N", 0.0, 0.0, 0.5101], ["N", 0.1667, 0.3333, 0.5101], ["N", 0.3333, 0.6667, 0.5101], ["N", 0.3333, 0.1667, 0.5101], ["N", 0.5, 0.5, 0.5101], ["N", 0.6667, 0.8333, 0.5101], ["N", 0.5, 0.0, 0.5101], ["N", 0.6667, 0.3333, 0.5101], ["N", 0.8333, 0.6667, 0.5101], ["N", 0.8333, 0.1667, 0.5101], ["Ga", 0.0, 0.5, 0.4699], ["Ga", 0.1667, 0.8333, 0.4699], ["Ga", 0.0, 0.0, 0.4699], ["Ga", 0.1667, 0.3333, 0.4699], ["Ga", 0.3333, 0.6667, 0.4699], ["Ga", 0.3333, 0.1667, 0.4699], ["Ga", 0.5, 0.5, 0.4699], ["Ga", 0.6667, 0.8333, 0.4699], ["Ga", 0.5, 0.0, 0.4699], ["Ga", 0.6667, 0.3333, 0.4699], ["Ga", 0.8333, 0.6667, 0.4699], ["Ga", 0.8333, 0.1667, 0.4699], ["N", 0.1667, 0.6667, 0.4568], ["N", 0.3333, 1.0, 0.4568], ["N", 0.1667, 0.1667, 0.4568], ["N", 0.3333, 0.5, 0.4568], ["N", 0.5, 0.8333, 0.4568], ["N", 0.5, 0.3333, 0.4568], ["N", 0.6667, 0.6667, 0.4568], ["N", 0.8333, 1.0, 0.4568], ["N", 0.6667, 0.1667, 0.4568], ["N", 0.8333, 0.5, 0.4568], ["N", 0.0, 0.8333, 0.4568], ["N", 1.0, 0.3333, 0.4568], ["Ga", 0.1667, 0.6667, 0.4165], ["Ga", 0.3333, 1.0, 0.4165], ["Ga", 0.1667, 0.1667, 0.4165], ["Ga", 0.3333, 0.5, 0.4165], ["Ga", 0.5, 0.8333, 0.4165], ["Ga", 0.5, 0.3333, 0.4165], ["Ga", 0.6667, 0.6667, 0.4165], ["Ga", 0.8333, 1.0, 0.4165], ["Ga", 0.6667, 0.1667, 0.4165], ["Ga", 0.8333, 0.5, 0.4165], ["Ga", 0.0, 0.8333, 0.4165], ["Ga", 1.0, 0.3333, 0.4165], ["N", 0.0, 0.5, 0.4034], ["N", 0.1667, 0.8333, 0.4034], ["N", 0.0, 0.0, 0.4034], ["N", 0.1667, 0.3333, 0.4034], ["N", 0.3333, 0.6667, 0.4034], ["N", 0.3333, 0.1667, 0.4034], ["N", 0.5, 0.5, 0.4034], ["N", 0.6667, 0.8333, 0.4034], ["N", 0.5, 0.0, 0.4034], ["N", 0.6667, 0.3333, 0.4034], ["N", 0.8333, 0.6667, 0.4034], ["N", 0.8333, 0.1667, 0.4034], ["Ga", 0.0, 0.5, 0.3631], ["Ga", 0.1667, 0.8333, 0.3631], ["Ga", 0.0, 0.0, 0.3631], ["Ga", 0.1667, 0.3333, 0.3631], ["Ga", 0.3333, 0.6667, 0.3631], ["Ga", 0.3333, 0.1667, 0.3631], ["Ga", 0.5, 0.5, 0.3631], ["Ga", 0.6667, 0.8333, 0.3631], ["Ga", 0.5, 0.0, 0.3631], ["Ga", 0.6667, 0.3333, 0.3631], ["Ga", 0.8333, 0.6667, 0.3631], ["Ga", 0.8333, 0.1667, 0.3631], ["N", 0.1667, 0.6667, 0.35], ["N", 0.3333, 1.0, 0.35], ["N", 0.1667, 0.1667, 0.35], ["N", 0.3333, 0.5, 0.35], ["N", 0.5, 0.8333, 0.35], ["N", 0.5, 0.3333, 0.35], ["N", 0.6667, 0.6667, 0.35], ["N", 0.8333, 1.0, 0.35], ["N", 0.6667, 0.1667, 0.35], ["N", 0.8333, 0.5, 0.35], ["N", 0.0, 0.8333, 0.35], ["N", 1.0, 0.3333, 0.35], ["H", 0.3333, 1.0, 0.329], ["H", 0.1667, 0.1667, 0.329], ["H", 0.3333, 0.5, 0.329], ["H", 0.5, 0.8333, 0.329], ["H", 0.6667, 0.6667, 0.329], ["H", 0.6667, 0.1667, 0.329], ["H", 0.8333, 0.5, 0.329], ["H", 0.0, 0.8333, 0.329], ["H", 1.0, 0.3333, 0.329], ["Ga", 0.9922, 0.4978, 0.9993], ["Ga", 0.1749, 0.8543, 0.998], ["Ga", 0.0028, 0.0082, 0.9964], ["Ga", 0.1699, 0.3378, 0.0004], ["Ga", 0.3338, 0.6689, 0.0009], ["Ga", 0.3305, 0.1508, 0.9983], ["Ga", 0.5051, 0.4984, 0.0016], ["Ga", 0.6708, 0.8351, 0.0025], ["Ga", 0.5121, 0.0051, 0.0002], ["Ga", 0.6639, 0.3289, 0.9983], ["Ga", 0.833, 0.6698, 0.0004], ["Ga", 0.8361, 0.1677, 0.0041], ["N", 0.1635, 0.6728, 0.0102], ["N", 0.3463, 0.9996, 0.0144], ["N", 0.1728, 0.1713, 0.0118], ["N", 0.3369, 0.502, 0.0128], ["N", 0.501, 0.8323, 0.0136], ["N", 0.4936, 0.3256, 0.0129], ["N", 0.6674, 0.6684, 0.0144], ["N", 0.8391, 0.0018, 0.0144], ["N", 0.6721, 0.1694, 0.0147], ["N", 0.8267, 0.5004, 0.013], ["N", 0.0017, 0.8391, 0.0114], ["N", 0.0048, 0.3355, 0.0141], ["Ga", 0.1655, 0.6681, 0.0521], ["Ga", 0.3353, 0.0003, 0.0537], ["Ga", 0.1678, 0.1671, 0.0524], ["Ga", 0.3339, 0.4999, 0.0533], ["Ga", 0.5001, 0.8336, 0.0535], ["Ga", 0.4987, 0.331, 0.0528], ["Ga", 0.667, 0.6668, 0.054], ["Ga", 0.8353, 0.0001, 0.0539], ["Ga", 0.6665, 0.1672, 0.054], ["Ga", 0.8315, 0.4994, 0.0529], ["Ga", 0.0004, 0.8347, 0.0523], ["Ga", 0.0011, 0.334, 0.0539], ["N", 0.0, 0.5, 0.0665], ["N", 0.1667, 0.8333, 0.0665], ["N", 0.0, 0.0, 0.0665], ["N", 0.1667, 0.3333, 0.0665], ["N", 0.3333, 0.6667, 0.0665], ["N", 0.3333, 0.1667, 0.0665], ["N", 0.5, 0.5, 0.0665], ["N", 0.6667, 0.8333, 0.0665], ["N", 0.5, 0.0, 0.0665], ["N", 0.6667, 0.3333, 0.0665], ["N", 0.8333, 0.6667, 0.0665], ["N", 0.8333, 0.1667, 0.0665], ["Ga", 0.0, 0.5, 0.1068], ["Ga", 0.1667, 0.8333, 0.1068], ["Ga", 0.0, 0.0, 0.1068], ["Ga", 0.1667, 0.3333, 0.1068], ["Ga", 0.3333, 0.6667, 0.1068], ["Ga", 0.3333, 0.1667, 0.1068], ["Ga", 0.5, 0.5, 0.1068], ["Ga", 0.6667, 0.8333, 0.1068], ["Ga", 0.5, 0.0, 0.1068], ["Ga", 0.6667, 0.3333, 0.1068], ["Ga", 0.8333, 0.6667, 0.1068], ["Ga", 0.8333, 0.1667, 0.1068], ["N", 0.1667, 0.6667, 0.1199], ["N", 0.3333, 1.0, 0.1199], ["N", 0.1667, 0.1667, 0.1199], ["N", 0.3333, 0.5, 0.1199], ["N", 0.5, 0.8333, 0.1199], ["N", 0.5, 0.3333, 0.1199], ["N", 0.6667, 0.6667, 0.1199], ["N", 0.8333, 1.0, 0.1199], ["N", 0.6667, 0.1667, 0.1199], ["N", 0.8333, 0.5, 0.1199], ["N", 0.0, 0.8333, 0.1199], ["N", 1.0, 0.3333, 0.1199], ["Ga", 0.1667, 0.6667, 0.1601], ["Ga", 0.3333, 1.0, 0.1601], ["Ga", 0.1667, 0.1667, 0.1601], ["Ga", 0.3333, 0.5, 0.1601], ["Ga", 0.5, 0.8333, 0.1601], ["Ga", 0.5, 0.3333, 0.1601], ["Ga", 0.6667, 0.6667, 0.1601], ["Ga", 0.8333, 1.0, 0.1601], ["Ga", 0.6667, 0.1667, 0.1601], ["Ga", 0.8333, 0.5, 0.1601], ["Ga", 0.0, 0.8333, 0.1601], ["Ga", 1.0, 0.3333, 0.1601], ["N", 0.0, 0.5, 0.1733], ["N", 0.1667, 0.8333, 0.1733], ["N", 0.0, 0.0, 0.1733], ["N", 0.1667, 0.3333, 0.1733], ["N", 0.3333, 0.6667, 0.1733], ["N", 0.3333, 0.1667, 0.1733], ["N", 0.5, 0.5, 0.1733], ["N", 0.6667, 0.8333, 0.1733], ["N", 0.5, 0.0, 0.1733], ["N", 0.6667, 0.3333, 0.1733], ["N", 0.8333, 0.6667, 0.1733], ["N", 0.8333, 0.1667, 0.1733], ["Ga", 0.0, 0.5, 0.2135], ["Ga", 0.1667, 0.8333, 0.2135], ["Ga", 0.0, 0.0, 0.2135], ["Ga", 0.1667, 0.3333, 0.2135], ["Ga", 0.3333, 0.6667, 0.2135], ["Ga", 0.3333, 0.1667, 0.2135], ["Ga", 0.5, 0.5, 0.2135], ["Ga", 0.6667, 0.8333, 0.2135], ["Ga", 0.5, 0.0, 0.2135], ["Ga", 0.6667, 0.3333, 0.2135], ["Ga", 0.8333, 0.6667, 0.2135], ["Ga", 0.8333, 0.1667, 0.2135], ["N", 0.1667, 0.6667, 0.2267], ["N", 0.3333, 1.0, 0.2267], ["N", 0.1667, 0.1667, 0.2267], ["N", 0.3333, 0.5, 0.2267], ["N", 0.5, 0.8333, 0.2267], ["N", 0.5, 0.3333, 0.2267], ["N", 0.6667, 0.6667, 0.2267], ["N", 0.8333, 1.0, 0.2267], ["N", 0.6667, 0.1667, 0.2267], ["N", 0.8333, 0.5, 0.2267], ["N", 0.0, 0.8333, 0.2267], ["N", 1.0, 0.3333, 0.2267], ["H", 0.3333, 1.0, 0.2476], ["H", 0.1667, 0.1667, 0.2476], ["H", 0.3333, 0.5, 0.2476], ["H", 0.5, 0.8333, 0.2476], ["H", 0.6667, 0.6667, 0.2476], ["H", 0.6667, 0.1667, 0.2476], ["H", 0.8333, 0.5, 0.2476], ["H", 0.0, 0.8333, 0.2476], ["H", 1.0, 0.3333, 0.2476], ["P", 0.3063, 0.607, 0.7373], ["P", 0.7772, 0.9458, 0.729], ["Al", 0.2314, 0.0496, 0.8426], ["O", 0.9551, 0.6833, 0.7323], ["O", 0.7823, 0.2533, 0.6743], ["O", 0.6536, 0.9399, 0.7457], ["O", 0.9153, 0.0496, 0.7464], ["O", 0.3594, 0.1751, 0.764], ["O", 0.0807, 0.2725, 0.7217], ["O", 0.8214, 0.1774, 0.8765], ["O", 0.9238, 0.4272, 0.9661], ["O", 0.335, 0.6292, 0.6155], ["O", 0.9129, 0.8432, 0.7775], ["Al", 0.6417, 0.2962, 0.9323], ["Al", 0.8418, 0.7277, 0.7514], ["Al", 0.7587, 0.0057, 0.889], ["P", 0.9704, 0.8867, 0.888], ["O", 0.1741, 0.6539, 0.8248], ["O", 0.25, 0.7081, 0.7366], ["O", 0.866, 0.41, 0.7509], ["P", 0.0522, 0.1409, 0.806], ["O", 0.5437, 0.01, 0.6862], ["P", 0.2805, 0.0678, 0.7407], ["O", 0.8095, 0.6805, 0.9626], ["P", 0.6889, 0.996, 0.9531], ["O", 0.3418, 0.4967, 0.9258], ["O", 0.1259, 0.7103, 0.8721], ["O", 0.1914, 0.8747, 0.6141], ["P", 0.124, 0.7457, 0.8422], ["O", 0.1564, 0.0987, 0.7325], ["O", 0.9476, 0.4817, 0.6144], ["O", 0.1521, 0.554, 0.9251], ["O", 0.1203, 0.2846, 0.8183], ["O", 0.4673, 0.6909, 0.7452], ["Al", 0.7106, 0.0658, 0.6766], ["P", 0.8104, 0.0053, 0.6226], ["P", 0.6789, 0.5808, 0.946], ["O", 0.3425, 0.4448, 0.6465], ["O", 0.3562, 0.7333, 0.8922], ["O", 0.4563, 0.9962, 0.6144], ["O", 0.7007, 0.5575, 0.8226], ["P", 0.3264, 0.0042, 0.6246], ["O", 0.5487, 0.5031, 0.9649], ["O", 0.7204, 0.5693, 0.7688], ["O", 0.3611, 0.0889, 0.7148], ["O", 0.8235, 0.1424, 0.6112], ["P", 0.4642, 0.1919, 0.7909], ["O", 0.5145, 0.6455, 0.8765], ["O", 0.794, 0.4705, 0.6547], ["O", 0.8704, 0.7333, 0.8791], ["O", 0.1479, 0.3893, 0.9612], ["Al", 0.4874, 0.5395, 0.9052], ["P", 0.8141, 0.4831, 0.6225], ["O", 0.3216, 0.0052, 0.6558], ["O", 0.503, 0.1969, 0.9095], ["O", 0.4188, 0.741, 0.8419], ["O", 0.5252, 0.5662, 0.6122], ["O", 0.7967, 0.829, 0.8332], ["O", 0.031, 0.5005, 0.7043], ["O", 0.5549, 0.9889, 0.9633], ["O", 0.2076, 0.922, 0.7523], ["O", 0.8244, 0.6213, 0.614], ["P", 0.4353, 0.5967, 0.6331], ["O", 0.3035, 0.539, 0.8104], ["O", 0.5602, 0.1449, 0.7827], ["O", 0.9958, 0.39, 0.7916], ["O", 0.0376, 0.6239, 0.7775], ["O", 0.1043, 0.3653, 0.6634], ["O", 0.9389, 0.9923, 0.6142], ["P", 0.8963, 0.2984, 0.8967], ["P", 0.9308, 0.4674, 0.7786], ["O", 0.0402, 0.8909, 0.9156], ["O", 0.7733, 0.8073, 0.7281], ["O", 0.8974, 0.0646, 0.8015], ["P", 0.7141, 0.3437, 0.6758], ["O", 0.6971, 0.0012, 0.9225], ["O", 0.9925, 0.2698, 0.9155], ["O", 0.4463, 0.3757, 0.8942], ["O", 0.8042, 0.4381, 0.7983], ["O", 0.442, 0.8515, 0.779], ["O", 0.1156, 0.0566, 0.815], ["O", 0.3321, 0.649, 0.9629], ["O", 0.0775, 0.9608, 0.8652], ["O", 0.3372, 0.1396, 0.613], ["O", 0.5577, 0.2616, 0.6713], ["O", 0.226, 0.9943, 0.9689], ["O", 0.701, 0.875, 0.965], ["Al", 0.1213, 0.7397, 0.7496], ["O", 0.7946, 0.0239, 0.7034], ["O", 0.7418, 0.4253, 0.7027], ["Al", 0.1582, 0.5861, 0.8888], ["O", 0.2948, 0.5378, 0.71], ["O", 0.5906, 0.2502, 0.9658], ["Al", 0.8096, 0.8743, 0.8], ["Al", 0.1231, 0.4204, 0.6967], ["O", 0.8193, 0.1418, 0.9641], ["P", 0.0687, 0.1665, 0.7417], ["O", 0.1162, 0.2207, 0.7721], ["Al", 0.1342, 0.0244, 0.9406], ["P", 0.5425, 0.8195, 0.7668], ["P", 0.6933, 0.4891, 0.7956], ["Al", 0.8312, 0.704, 0.8436], ["O", 0.7936, 0.0115, 0.6532], ["O", 0.264, 0.1608, 0.9195], ["O", 0.6822, 0.3543, 0.6118], ["O", 0.7032, 0.4754, 0.9305], ["P", 0.2483, 0.5268, 0.9435], ["O", 0.025, 0.0591, 0.9606], ["O", 0.5998, 0.9028, 0.8725], ["O", 0.9792, 0.6981, 0.8312], ["O", 0.5124, 0.6979, 0.6547], ["O", 0.9763, 0.4402, 0.8832], ["O", 0.6777, 0.8783, 0.6111], ["P", 0.2781, 0.6054, 0.8349], ["Al", 0.9515, 0.3098, 0.9483], ["P", 0.3844, 0.2176, 0.8984], ["O", 0.3745, 0.1481, 0.8159], ["O", 0.3396, 0.1508, 0.8701], ["P", 0.1872, 0.3152, 0.6451], ["O", 0.7917, 0.2936, 0.919], ["O", 0.2314, 0.4946, 0.759], ["P", 0.4745, 0.7584, 0.8733], ["O", 0.1811, 0.1884, 0.6558], ["O", 0.5431, 0.3623, 0.7923], ["O", 0.2187, 0.5176, 0.8603], ["O", 0.2323, 0.8932, 0.8348], ["O", 0.1385, 0.3133, 0.615], ["Al", 0.8998, 0.5068, 0.72], ["O", 0.8847, 0.9601, 0.8914], ["Al", 0.1644, 0.4098, 0.7904], ["O", 0.6382, 0.6537, 0.9241], ["O", 0.6392, 0.7919, 0.7844], ["Al", 0.4431, 0.0841, 0.6821]]}, "structure_after_r2scan": {"lattice_angstrom": [[9.567, 5.524, 0.0], [-9.567, 5.524, 0.0], [0.0, 0.0, 48.655]], "sites_fractional": [["Ga", 0.9953, 0.4966, 0.5769], ["Ga", 0.167, 0.8352, 0.5769], ["Ga", 0.992, 0.9984, 0.5778], ["Ga", 0.1644, 0.3303, 0.5784], ["Ga", 0.3327, 0.6608, 0.579], ["Ga", 0.3307, 0.1632, 0.576], ["Ga", 0.4994, 0.5043, 0.577], ["Ga", 0.6653, 0.8336, 0.5747], ["Ga", 0.4945, 0.9964, 0.577], ["Ga", 0.6626, 0.3306, 0.5742], ["Ga", 0.8302, 0.6624, 0.5765], ["Ga", 0.8309, 0.1652, 0.5744], ["N", 0.1656, 0.6647, 0.5658], ["N", 0.3314, 0.9984, 0.5619], ["N", 0.1622, 0.1628, 0.5647], ["N", 0.3289, 0.4951, 0.5637], ["N", 0.494, 0.8293, 0.564], ["N", 0.4962, 0.3346, 0.5641], ["N", 0.6683, 0.6676, 0.5631], ["N", 0.8319, 0.9997, 0.5612], ["N", 0.6611, 0.1627, 0.5633], ["N", 0.8317, 0.4981, 0.562], ["N", 0.9972, 0.8322, 0.5651], ["N", 0.0, 0.3336, 0.5639], ["Ga", 0.1671, 0.6666, 0.5244], ["Ga", 0.3334, 0.9998, 0.5229], ["Ga", 0.1656, 0.1662, 0.5241], ["Ga", 0.3324, 0.4992, 0.5238], ["Ga", 0.4985, 0.8328, 0.5238], ["Ga", 0.499, 0.3339, 0.5235], ["Ga", 0.6673, 0.6668, 0.5232], ["Ga", 0.8337, 0.9998, 0.5224], ["Ga", 0.6653, 0.1654, 0.5232], ["Ga", 0.8337, 0.5004, 0.5227], ["Ga", 0.9996, 0.8336, 0.5241], ["Ga", 0.0008, 0.334, 0.5236], ["N", 0.0, 0.5, 0.5101], ["N", 0.1667, 0.8333, 0.5101], ["N", 0.0, 0.0, 0.5101], ["N", 0.1667, 0.3333, 0.5101], ["N", 0.3333, 0.6667, 0.5101], ["N", 0.3333, 0.1667, 0.5101], ["N", 0.5, 0.5, 0.5101], ["N", 0.6667, 0.8333, 0.5101], ["N", 0.5, 0.0, 0.5101], ["N", 0.6667, 0.3333, 0.5101], ["N", 0.8333, 0.6667, 0.5101], ["N", 0.8333, 0.1667, 0.5101], ["Ga", 0.0, 0.5, 0.4699], ["Ga", 0.1667, 0.8333, 0.4699], ["Ga", 0.0, 0.0, 0.4699], ["Ga", 0.1667, 0.3333, 0.4699], ["Ga", 0.3333, 0.6667, 0.4699], ["Ga", 0.3333, 0.1667, 0.4699], ["Ga", 0.5, 0.5, 0.4699], ["Ga", 0.6667, 0.8333, 0.4699], ["Ga", 0.5, 0.0, 0.4699], ["Ga", 0.6667, 0.3333, 0.4699], ["Ga", 0.8333, 0.6667, 0.4699], ["Ga", 0.8333, 0.1667, 0.4699], ["N", 0.1667, 0.6667, 0.4568], ["N", 0.3333, 1.0, 0.4568], ["N", 0.1667, 0.1667, 0.4568], ["N", 0.3333, 0.5, 0.4568], ["N", 0.5, 0.8333, 0.4568], ["N", 0.5, 0.3333, 0.4568], ["N", 0.6667, 0.6667, 0.4568], ["N", 0.8333, 1.0, 0.4568], ["N", 0.6667, 0.1667, 0.4568], ["N", 0.8333, 0.5, 0.4568], ["N", 0.0, 0.8333, 0.4568], ["N", 1.0, 0.3333, 0.4568], ["Ga", 0.1667, 0.6667, 0.4165], ["Ga", 0.3333, 1.0, 0.4165], ["Ga", 0.1667, 0.1667, 0.4165], ["Ga", 0.3333, 0.5, 0.4165], ["Ga", 0.5, 0.8333, 0.4165], ["Ga", 0.5, 0.3333, 0.4165], ["Ga", 0.6667, 0.6667, 0.4165], ["Ga", 0.8333, 1.0, 0.4165], ["Ga", 0.6667, 0.1667, 0.4165], ["Ga", 0.8333, 0.5, 0.4165], ["Ga", 0.0, 0.8333, 0.4165], ["Ga", 1.0, 0.3333, 0.4165], ["N", 0.0, 0.5, 0.4034], ["N", 0.1667, 0.8333, 0.4034], ["N", 0.0, 0.0, 0.4034], ["N", 0.1667, 0.3333, 0.4034], ["N", 0.3333, 0.6667, 0.4034], ["N", 0.3333, 0.1667, 0.4034], ["N", 0.5, 0.5, 0.4034], ["N", 0.6667, 0.8333, 0.4034], ["N", 0.5, 0.0, 0.4034], ["N", 0.6667, 0.3333, 0.4034], ["N", 0.8333, 0.6667, 0.4034], ["N", 0.8333, 0.1667, 0.4034], ["Ga", 0.0, 0.5, 0.3631], ["Ga", 0.1667, 0.8333, 0.3631], ["Ga", 0.0, 0.0, 0.3631], ["Ga", 0.1667, 0.3333, 0.3631], ["Ga", 0.3333, 0.6667, 0.3631], ["Ga", 0.3333, 0.1667, 0.3631], ["Ga", 0.5, 0.5, 0.3631], ["Ga", 0.6667, 0.8333, 0.3631], ["Ga", 0.5, 0.0, 0.3631], ["Ga", 0.6667, 0.3333, 0.3631], ["Ga", 0.8333, 0.6667, 0.3631], ["Ga", 0.8333, 0.1667, 0.3631], ["N", 0.1667, 0.6667, 0.35], ["N", 0.3333, 1.0, 0.35], ["N", 0.1667, 0.1667, 0.35], ["N", 0.3333, 0.5, 0.35], ["N", 0.5, 0.8333, 0.35], ["N", 0.5, 0.3333, 0.35], ["N", 0.6667, 0.6667, 0.35], ["N", 0.8333, 1.0, 0.35], ["N", 0.6667, 0.1667, 0.35], ["N", 0.8333, 0.5, 0.35], ["N", 0.0, 0.8333, 0.35], ["N", 1.0, 0.3333, 0.35], ["H", 0.3333, 1.0, 0.329], ["H", 0.1667, 0.1667, 0.329], ["H", 0.3333, 0.5, 0.329], ["H", 0.5, 0.8333, 0.329], ["H", 0.6667, 0.6667, 0.329], ["H", 0.6667, 0.1667, 0.329], ["H", 0.8333, 0.5, 0.329], ["H", 0.0, 0.8333, 0.329], ["H", 1.0, 0.3333, 0.329], ["Ga", 0.9925, 0.4976, 0.9994], ["Ga", 0.1759, 0.8543, 0.9982], ["Ga", 0.0036, 0.0087, 0.9964], ["Ga", 0.1706, 0.3376, 0.0005], ["Ga", 0.3345, 0.6688, 0.001], ["Ga", 0.3318, 0.152, 0.9982], ["Ga", 0.5064, 0.4986, 0.0016], ["Ga", 0.671, 0.8354, 0.0024], ["Ga", 0.5117, 0.0053, 0.0003], ["Ga", 0.6641, 0.3283, 0.9986], ["Ga", 0.834, 0.6701, 0.0006], ["Ga", 0.8364, 0.1676, 0.0041], ["N", 0.1642, 0.6723, 0.0103], ["N", 0.3465, 0.0005, 0.0145], ["N", 0.1736, 0.1712, 0.0119], ["N", 0.338, 0.5021, 0.0127], ["N", 0.5013, 0.8326, 0.0135], ["N", 0.4946, 0.3262, 0.0129], ["N", 0.6684, 0.6692, 0.0143], ["N", 0.8395, 0.0019, 0.0144], ["N", 0.6723, 0.1688, 0.0148], ["N", 0.8273, 0.5004, 0.013], ["N", 0.0025, 0.8395, 0.0115], ["N", 0.0053, 0.3353, 0.014], ["Ga", 0.1655, 0.6682, 0.0522], ["Ga", 0.3354, 0.0004, 0.0538], ["Ga", 0.1679, 0.1672, 0.0525], ["Ga", 0.334, 0.4998, 0.0533], ["Ga", 0.5001, 0.8338, 0.0535], ["Ga", 0.4987, 0.331, 0.0528], ["Ga", 0.6671, 0.6669, 0.054], ["Ga", 0.8353, 0.0002, 0.0539], ["Ga", 0.6665, 0.1671, 0.054], ["Ga", 0.8314, 0.4994, 0.053], ["Ga", 0.0003, 0.8347, 0.0524], ["Ga", 0.0011, 0.3339, 0.0539], ["N", 0.0, 0.5, 0.0665], ["N", 0.1667, 0.8333, 0.0665], ["N", 0.0, 0.0, 0.0665], ["N", 0.1667, 0.3333, 0.0665], ["N", 0.3333, 0.6667, 0.0665], ["N", 0.3333, 0.1667, 0.0665], ["N", 0.5, 0.5, 0.0665], ["N", 0.6667, 0.8333, 0.0665], ["N", 0.5, 0.0, 0.0665], ["N", 0.6667, 0.3333, 0.0665], ["N", 0.8333, 0.6667, 0.0665], ["N", 0.8333, 0.1667, 0.0665], ["Ga", 0.0, 0.5, 0.1068], ["Ga", 0.1667, 0.8333, 0.1068], ["Ga", 0.0, 0.0, 0.1068], ["Ga", 0.1667, 0.3333, 0.1068], ["Ga", 0.3333, 0.6667, 0.1068], ["Ga", 0.3333, 0.1667, 0.1068], ["Ga", 0.5, 0.5, 0.1068], ["Ga", 0.6667, 0.8333, 0.1068], ["Ga", 0.5, 0.0, 0.1068], ["Ga", 0.6667, 0.3333, 0.1068], ["Ga", 0.8333, 0.6667, 0.1068], ["Ga", 0.8333, 0.1667, 0.1068], ["N", 0.1667, 0.6667, 0.1199], ["N", 0.3333, 1.0, 0.1199], ["N", 0.1667, 0.1667, 0.1199], ["N", 0.3333, 0.5, 0.1199], ["N", 0.5, 0.8333, 0.1199], ["N", 0.5, 0.3333, 0.1199], ["N", 0.6667, 0.6667, 0.1199], ["N", 0.8333, 1.0, 0.1199], ["N", 0.6667, 0.1667, 0.1199], ["N", 0.8333, 0.5, 0.1199], ["N", 0.0, 0.8333, 0.1199], ["N", 1.0, 0.3333, 0.1199], ["Ga", 0.1667, 0.6667, 0.1601], ["Ga", 0.3333, 1.0, 0.1601], ["Ga", 0.1667, 0.1667, 0.1601], ["Ga", 0.3333, 0.5, 0.1601], ["Ga", 0.5, 0.8333, 0.1601], ["Ga", 0.5, 0.3333, 0.1601], ["Ga", 0.6667, 0.6667, 0.1601], ["Ga", 0.8333, 1.0, 0.1601], ["Ga", 0.6667, 0.1667, 0.1601], ["Ga", 0.8333, 0.5, 0.1601], ["Ga", 0.0, 0.8333, 0.1601], ["Ga", 1.0, 0.3333, 0.1601], ["N", 0.0, 0.5, 0.1733], ["N", 0.1667, 0.8333, 0.1733], ["N", 0.0, 0.0, 0.1733], ["N", 0.1667, 0.3333, 0.1733], ["N", 0.3333, 0.6667, 0.1733], ["N", 0.3333, 0.1667, 0.1733], ["N", 0.5, 0.5, 0.1733], ["N", 0.6667, 0.8333, 0.1733], ["N", 0.5, 0.0, 0.1733], ["N", 0.6667, 0.3333, 0.1733], ["N", 0.8333, 0.6667, 0.1733], ["N", 0.8333, 0.1667, 0.1733], ["Ga", 0.0, 0.5, 0.2135], ["Ga", 0.1667, 0.8333, 0.2135], ["Ga", 0.0, 0.0, 0.2135], ["Ga", 0.1667, 0.3333, 0.2135], ["Ga", 0.3333, 0.6667, 0.2135], ["Ga", 0.3333, 0.1667, 0.2135], ["Ga", 0.5, 0.5, 0.2135], ["Ga", 0.6667, 0.8333, 0.2135], ["Ga", 0.5, 0.0, 0.2135], ["Ga", 0.6667, 0.3333, 0.2135], ["Ga", 0.8333, 0.6667, 0.2135], ["Ga", 0.8333, 0.1667, 0.2135], ["N", 0.1667, 0.6667, 0.2267], ["N", 0.3333, 1.0, 0.2267], ["N", 0.1667, 0.1667, 0.2267], ["N", 0.3333, 0.5, 0.2267], ["N", 0.5, 0.8333, 0.2267], ["N", 0.5, 0.3333, 0.2267], ["N", 0.6667, 0.6667, 0.2267], ["N", 0.8333, 1.0, 0.2267], ["N", 0.6667, 0.1667, 0.2267], ["N", 0.8333, 0.5, 0.2267], ["N", 0.0, 0.8333, 0.2267], ["N", 1.0, 0.3333, 0.2267], ["H", 0.3333, 1.0, 0.2476], ["H", 0.1667, 0.1667, 0.2476], ["H", 0.3333, 0.5, 0.2476], ["H", 0.5, 0.8333, 0.2476], ["H", 0.6667, 0.6667, 0.2476], ["H", 0.6667, 0.1667, 0.2476], ["H", 0.8333, 0.5, 0.2476], ["H", 0.0, 0.8333, 0.2476], ["H", 1.0, 0.3333, 0.2476], ["P", 0.307, 0.6083, 0.7381], ["P", 0.7784, 0.9468, 0.7295], ["Al", 0.234, 0.051, 0.8429], ["O", 0.9548, 0.6822, 0.7329], ["O", 0.7826, 0.2511, 0.6746], ["O", 0.6556, 0.9417, 0.7464], ["O", 0.9175, 0.0513, 0.7467], ["O", 0.3622, 0.1753, 0.7643], ["O", 0.0837, 0.2743, 0.7221], ["O", 0.8232, 0.1787, 0.8765], ["O", 0.9279, 0.4298, 0.9657], ["O", 0.3387, 0.6309, 0.6162], ["O", 0.9134, 0.8424, 0.7783], ["Al", 0.6453, 0.2979, 0.9324], ["Al", 0.8429, 0.7283, 0.752], ["Al", 0.7594, 0.0074, 0.8892], ["P", 0.9725, 0.8903, 0.8883], ["O", 0.1743, 0.6546, 0.8253], ["O", 0.2506, 0.7089, 0.7374], ["O", 0.8666, 0.4108, 0.7514], ["P", 0.0543, 0.142, 0.8064], ["O", 0.5439, 0.0078, 0.6868], ["P", 0.2826, 0.068, 0.7411], ["O", 0.8105, 0.6805, 0.9627], ["P", 0.6886, 0.997, 0.9531], ["O", 0.3427, 0.4969, 0.9258], ["O", 0.127, 0.7115, 0.8726], ["O", 0.1929, 0.873, 0.6143], ["P", 0.1247, 0.7468, 0.8427], ["O", 0.1588, 0.1, 0.7329], ["O", 0.9482, 0.481, 0.6147], ["O", 0.1529, 0.5544, 0.9253], ["O", 0.1216, 0.2852, 0.8189], ["O", 0.4681, 0.6927, 0.7462], ["Al", 0.7101, 0.0634, 0.6769], ["P", 0.8101, 0.0038, 0.6229], ["P", 0.6805, 0.581, 0.946], ["O", 0.3465, 0.4466, 0.6471], ["O", 0.3577, 0.7343, 0.8927], ["O", 0.4576, 0.9962, 0.6146], ["O", 0.7018, 0.5587, 0.8233], ["P", 0.3272, 0.003, 0.6249], ["O", 0.5503, 0.5026, 0.9648], ["O", 0.7215, 0.5703, 0.7695], ["O", 0.3626, 0.0882, 0.7152], ["O", 0.8222, 0.1406, 0.6116], ["P", 0.4671, 0.1923, 0.7913], ["O", 0.5155, 0.6464, 0.8767], ["O", 0.7942, 0.4681, 0.655], ["O", 0.8729, 0.7366, 0.8796], ["O", 0.1489, 0.3895, 0.9612], ["Al", 0.4886, 0.5403, 0.9053], ["P", 0.8142, 0.4812, 0.6228], ["O", 0.3223, 0.0033, 0.6561], ["O", 0.5075, 0.1992, 0.9095], ["O", 0.4189, 0.7418, 0.8424], ["O", 0.5272, 0.5661, 0.6126], ["O", 0.7975, 0.8309, 0.8339], ["O", 0.0326, 0.5005, 0.7048], ["O", 0.5551, 0.9908, 0.9633], ["O", 0.2086, 0.9223, 0.7527], ["O", 0.8236, 0.619, 0.6143], ["P", 0.4394, 0.5983, 0.6336], ["O", 0.3038, 0.5398, 0.8109], ["O", 0.5643, 0.1466, 0.7833], ["O", 0.9966, 0.3907, 0.792], ["O", 0.0383, 0.6248, 0.7779], ["O", 0.1083, 0.367, 0.6639], ["O", 0.9392, 0.992, 0.6146], ["P", 0.8987, 0.2996, 0.8967], ["P", 0.9318, 0.4683, 0.779], ["O", 0.0425, 0.895, 0.9158], ["O", 0.774, 0.8081, 0.7288], ["O", 0.8996, 0.0654, 0.802], ["P", 0.7147, 0.3417, 0.6762], ["O", 0.697, 0.0026, 0.9225], ["O", 0.9947, 0.2707, 0.9155], ["O", 0.4494, 0.3773, 0.8942], ["O", 0.8057, 0.4395, 0.7989], ["O", 0.4448, 0.8556, 0.7799], ["O", 0.1181, 0.0581, 0.8153], ["O", 0.3328, 0.6488, 0.963], ["O", 0.0797, 0.9643, 0.8655], ["O", 0.3368, 0.1379, 0.6133], ["O", 0.5583, 0.2597, 0.6716], ["O", 0.2274, 0.9944, 0.9689], ["O", 0.6995, 0.875, 0.9649], ["Al", 0.1213, 0.7401, 0.75], ["O", 0.7948, 0.0235, 0.7039], ["O", 0.7425, 0.4233, 0.7031], ["Al", 0.1598, 0.5874, 0.8891], ["O", 0.2973, 0.5397, 0.7108], ["O", 0.5928, 0.2515, 0.9658], ["Al", 0.811, 0.875, 0.8007], ["Al", 0.1262, 0.4226, 0.6971], ["O", 0.8198, 0.1423, 0.9641], ["P", 0.0711, 0.1681, 0.742], ["O", 0.118, 0.2218, 0.7724], ["Al", 0.1383, 0.0279, 0.9407], ["P", 0.5441, 0.8221, 0.7677], ["P", 0.6947, 0.4902, 0.7962], ["Al", 0.8319, 0.7061, 0.8442], ["O", 0.7931, 0.0094, 0.6535], ["O", 0.2687, 0.1632, 0.9195], ["O", 0.6828, 0.352, 0.6121], ["O", 0.706, 0.4767, 0.9304], ["P", 0.2492, 0.5269, 0.9436], ["O", 0.0284, 0.0619, 0.9607], ["O", 0.6006, 0.9038, 0.8727], ["O", 0.9799, 0.6996, 0.8317], ["O", 0.5177, 0.6989, 0.6552], ["O", 0.9786, 0.4412, 0.8832], ["O", 0.6781, 0.8765, 0.6113], ["P", 0.2784, 0.6062, 0.8353], ["Al", 0.9529, 0.3101, 0.9483], ["P", 0.3886, 0.2195, 0.8985], ["O", 0.377, 0.1484, 0.8162], ["O", 0.3432, 0.1524, 0.8703], ["P", 0.1915, 0.3168, 0.6458], ["O", 0.7948, 0.2952, 0.9191], ["O", 0.2323, 0.4955, 0.7598], ["P", 0.4755, 0.7593, 0.8737], ["O", 0.1862, 0.1907, 0.6567], ["O", 0.545, 0.3627, 0.7928], ["O", 0.2191, 0.5181, 0.8607], ["O", 0.2334, 0.8939, 0.8352], ["O", 0.1426, 0.3138, 0.6157], ["Al", 0.9009, 0.5064, 0.7202], ["O", 0.8862, 0.9632, 0.8917], ["Al", 0.165, 0.4103, 0.791], ["O", 0.6396, 0.6541, 0.9242], ["O", 0.6404, 0.7938, 0.7852], ["Al", 0.4436, 0.0821, 0.6823]]}, "definitions": "The barrier for holes is the channel's valence edge less the insulator's, and that for electrons is the insulator's conduction edge less the channel's. By our own rule, the glass's valence edge passes over one filled level for every 20 anions, which in oxides usually puts it 0.2 to 0.7 eV under the highest, and with nitrogen can put it further. Its conduction edge passes over up to as many empty levels that are spread over fewer than ten atoms.", "run_times": ["r²SCAN and HSE06 on the channel's crystal (4 atoms): 11 s on 16 vCPUs (Intel Xeon).", "melt, quench and vibrations of the glass with PET-MAD, 6 runs (118 atoms): 1,364 to 1,932 s each on 4 vCPUs (AMD EPYC, Intel Xeon).", "r²SCAN relaxation of the glass in the DFT code, 6 runs (118 atoms): 126 to 935 s each on 16 vCPUs (AMD EPYC, Intel Xeon).", "levels of the glass in the DFT code, once with HSE06 and twice with dielectric-dependent PBE0, 6 runs (118 atoms): 244 to 458 s each on 16 vCPUs (AMD EPYC, Intel Xeon).", "melt and quench of the insulator on the channel with PET-MAD, 10 runs (301 atoms): 722 to 1,872 s each on 16 vCPUs (AMD EPYC, Intel Xeon).", "r²SCAN relaxation of the stack in the DFT code, 10 runs (391 atoms): 508 to 863 s each on 16 vCPUs (AMD EPYC, Intel Xeon)."]}